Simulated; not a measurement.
{"formula": "In2O(PO4)", "space_group": "P-1", "property": "Bader charges", "method": {"name": "r²SCAN, with Bader's analysis of the density", "program": "our DFT code", "known_error": "In our tests on over 100 crystals, our DFT code's and VASP's mean charges of an element differed by 0.01 e in the median, and by about 0.3 e at most, in perchlorates, where our DFT code's match a calculation with all the electrons."}, "notes": ["Sites are numbered by element in the order of the structure's list, and are given only where an element's atoms differ by 0.05 e or more.", "A Bader charge is not an oxidation state: in a salt it's usually smaller, and in an alloy it also counts how the atoms share the space.", "Our own script averages the atoms' charges, and gives any maximum of the density on a bond between two like atoms of a non-metal or metalloid to those atoms.", "The remaining notes are on the crystal's structure and ground state.", "The gap in r²SCAN is typically 20 to 30% too narrow, by our tests."], "structure": {"cell": {"a": 5.259, "b": 6.369, "c": 6.832, "alpha": 107.65, "beta": 109.26, "gamma": 95.76}, "sites": [["In", "2i", 0.0693, 0.2878, 0.0127], ["In", "2i", 0.3332, 0.8689, 0.7296], ["P", "2i", 0.3341, 0.3195, 0.6042], ["O", "2i", 0.1014, 0.3063, 0.3896], ["O", "2i", 0.2087, 0.1752, 0.7112], ["O", "2i", 0.256, 0.9865, 0.0359], ["O", "2i", 0.4214, 0.7673, 0.4374], ["O", "2i", 0.4433, 0.5639, 0.7749]], "relaxed_in": "r²SCAN", "starting_structure": "a measured one from the Crystallography Open Database"}, "values": {"mean_charges_e": {"In": 1.75, "P": 3.88, "O": -1.47}, "charges_of_unlike_sites_e": {"In1": 1.43, "In2": 2.06, "O1": -1.52, "O2": -1.51, "O3": -1.28, "O4": -1.53, "O5": -1.52}, "mean_basin_volumes_Å3": {"In": 14.4, "P": 2.8, "O": 13.7}}, "ground_state": {"method": "r²SCAN", "program": "our DFT code", "energy_above_hull_meV_per_atom": 0, "magnetic_order": "none"}, "run_times": {"this_property": ["Our DFT code, r²SCAN single point with Bader charges (16 atoms, 210 k-points): 11 s on 16 vCPUs (AMD EPYC)."]}}